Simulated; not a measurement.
{"formula": "La2MgTiO6", "space_group": "P2_1/c", "property": "the electronic and static permittivities, Born charges and optical vibrations at Γ", "method": {"name": "the dielectric response, starting from the crystal as relaxed in revPBE", "program": "our DFT code", "run_in": "revPBE", "as_run": ["Our DFT code calculated the response to a field and the vibrations at Γ by perturbation theory in revPBE, for the relaxed crystal."], "by_quantity": ["birefringence: revPBE, of the electrons alone, at long wavelengths; in size", "refractive index: revPBE, of the electrons alone, at long wavelengths"], "in_general": "Perturbation theory gives the electronic permittivity and, except in most magnets, the Born charges. Where it can't take the ground state's functional, another stands in. Harmonic vibrations give the ions' part. Against measurements, r²SCAN's electronic permittivity was typically 5% off (HSE06's 2%), at worst 31% high or 66% low, and the top frequency 3%. Across 120 crystals, r²SCAN's static permittivity was typically 4% off below 20, and 21% above. Our DFT code gives the electrons' response and force constants. A repeat uses VASP. Our own scripts take slopes where runs give only forces or Berry phases, impose symmetry and sum rules, find the modes, and apply Gonze and Lee's formulas."}, "notes": ["Our DFT code calculated the response to a field and the vibrations at Γ by perturbation theory in revPBE, for the relaxed crystal."], "values": {"electronic_permittivity": 5.15, "static_permittivity": 39.7, "refractive_index": 2.269, "birefringence": 0.037, "lowest_optical_vibration_at_Γ_in_cm⁻¹": 81, "highest_vibration_at_Γ_without_the_longitudinal_shift_in_cm⁻¹": 652, "highest_vibration_at_Γ_with_the_longitudinal_shift_in_cm⁻¹": 652}, "structure": {"cell": {"a": 5.613, "b": 5.704, "c": 9.747, "beta": 125.06}, "sites": [["La", "4e", 0.2582, 0.0409, 0.7493], ["Mg", "2a", 0, 0, 0], ["Ti", "2d", 0.5, 0, 0.5], ["O", "4e", 0.1736, 0.024, 0.2583], ["O", "4e", 0.2623, 0.7015, 0.0435], ["O", "4e", 0.3455, 0.2174, 0.0466]], "relaxed_in": "revPBE", "starting_structure": "a measured one from the Crystallography Open Database"}, "notes_on_the_results": {"notes": ["Electronic permittivity ε∞, with the ions held: 5.13 along b, and from 5.07 to 5.24 in the plane of a and c, with a mean of 5.15. Well below the gap and above the vibrations, the mean gives a refractive index of 2.269, and the birefringence is 0.037.", "Born charges in e, as means over directions: La +4.27, Mg +2.48, Ti +5.11, O1 −2.71 (principal values −3.48, −2.65 and −1.98), O2 −2.67 (principal values −3.37, −2.36 and −2.27), O3 −2.70 (principal values −3.62, −2.37 and −2.10).", "Static permittivity, with the ions free and the cell held: 39.4 along b, and from 38.6 to 41.1 in the plane of a and c, with a mean of 39.7. Of the 34.6 that the ions add to the mean, 7.49 comes from the vibration at 150 cm⁻¹ (kinetic energy 51% O, 34% La and 11% Ti), 7.35 from that at 139 cm⁻¹ (59% O and 29% La) and 7.13 from that at 151 cm⁻¹ (54% O, 32% La and 10% Ti). The lowest vibration that adds 0.1 or more is at 86 cm⁻¹ (87% La and 10% Ti), and adds 0.90. The polar vibrations' mean frequency, weighted by what each adds and taken over inverse squares, is 163 cm⁻¹.", "Optical vibrations at Γ, without the longitudinal shift, run from 81 to 652 cm⁻¹, and number 57. The lowest one's kinetic energy is 93% La, and the highest one's 100% O. With the field that a long polar wave brings, the polar vibrations reach 628 cm⁻¹ at most, so the highest frequency is still the 652 of one that isn't polar."]}, "run_times": {"this_calculation": ["Our DFT code, revPBE DFPT Γ-point phonons, permittivity and Born charges with their ground state (20 atoms, 36 k-points, 144-point k-mesh for the field's response in a reduced basis): 4.0 min on 16 vCPUs (Intel Xeon)."]}}